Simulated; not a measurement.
{"formula": "CsMgVO4", "space_group": "P2_1/m", "property": "spin–orbit splittings at the band edges", "method": {"name": "r²SCAN with spin–orbit coupling", "program": "dft", "known_error": "In our tests on 11 semiconductors with no atom heavier than tellurium, r²SCAN's split-off energies were typically 5% under the measured ones (in Carrier and Wei, arXiv:cond-mat/0403409), while its gaps are usually too narrow, and its spin splittings have had only one test against measurement (Sakano et al., arXiv:1205.3005)."}, "notes": ["The bands, and so the gap, were made self-consistent with spin–orbit coupling, with no atom moved.", "The crystal has an inversion, which with time reversal keeps every level twofold, so no band's spins are split.", "Coordinates of k are in the reciprocal axes of the conventional cell.", "The remaining notes are on the crystal's structure and ground state.", "In a chromate or an alkali metal's vanadate, the gap in r²SCAN can be too wide, as four were by 15 to 23% in our tests."], "values": {"r²SCAN_gap_without_the_coupling_eV": 3.98, "r²SCAN_gap_with_the_coupling_eV": 3.98, "valence_top_at": "Γ", "conduction_bottom_at": "zone-boundary point k = (0.5, 0, 0.5)", "valence_spin_splitting_meV": 0, "valence_spin_splitting_coefficient_α_eV_Å": 0, "conduction_spin_splitting_meV": 0, "conduction_spin_splitting_coefficient_α_eV_Å": 0}, "structure": {"cell": {"a": 5.307, "b": 5.515, "c": 9.74, "beta": 86.72}, "sites": [["Cs", "2e", 0.2089, 0.25, 0.1648], ["Mg", "2e", 0.8715, 0.25, 0.5243], ["V", "2e", 0.2789, 0.25, 0.695], ["O", "2e", 0.199, 0.25, 0.862], ["O", "2e", 0.5987, 0.25, 0.666], ["O", "4f", 0.1319, 0.0109, 0.6147]], "relaxed_in": "r²SCAN", "starting_structure": "a calculated one from the Alexandria database"}, "ground_state": {"method": "r²SCAN", "program": "dft", "energy_above_hull_meV_per_atom": 35, "magnetic_order": "none"}, "notes_on_the_results": {"notes": ["Without the coupling, neither edge is a threefold level that lies clear of the other bands, so no split-off energy is given.", "The remaining notes are on the crystal's structure and ground state.", "The crystal lies 35 meV per atom above another structure of this formula, one from our own calculations in space group P6_3."]}, "run_times": {"this_property": ["r²SCAN+SOC single point with band energies (14 atoms, 36 k-points, with a search for the band edges over many further k-points): 21 s on 16 vCPUs (Intel Xeon)."]}}